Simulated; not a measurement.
{"formula": "BaSr2Ge3S9", "space_group": "P-1", "property": "band gap under pressure", "method": {"name": "r²SCAN+rVV10, from cells of slightly less and more volume with the shape and atoms relaxed, at 0 K", "program": "dft", "known_error": "In our tests of r²SCAN on nine mostly stiff crystals without moments, the gap's dE/d ln V was on average 1.0 eV from the measured one and its dE/dP 7 meV per GPa, though a soft crystal's error per GPa can be many times that."}, "notes": ["The remaining notes are on the crystal's structure and ground state.", "The gap in r²SCAN+rVV10 is typically 20 to 30% too narrow, by our tests."], "structure": {"cell": {"a": 8.425, "b": 8.426, "c": 11.909, "alpha": 91, "beta": 109.08, "gamma": 103.39}, "sites": [["Ba", "2i", 0.1503, 0.0808, 0.3532], ["Sr", "2i", 0.2269, 0.5753, 0.6932], ["Sr", "2i", 0.2451, 0.2477, 1.001], ["Ge", "2i", 0.2528, 0.7697, 0.0379], ["Ge", "2i", 0.2954, 0.5602, 0.3154], ["Ge", "2i", 0.3603, 0.0896, 0.6967], ["S", "2i", 0.0657, 0.8734, 0.9091], ["S", "2i", 0.1083, 0.6463, 0.1562], ["S", "2i", 0.1492, 0.456, 0.4277], ["S", "2i", 0.1852, 0.8766, 0.5787], ["S", "2i", 0.2001, 0.2311, 0.7416], ["S", "2i", 0.3677, 0.6089, 0.9654], ["S", "2i", 0.4002, 0.371, 0.2615], ["S", "2i", 0.4539, 0.995, 0.1462], ["S", "2i", 0.4818, 0.7965, 0.4151]], "relaxed_in": "r²SCAN+rVV10", "starting_structure": "a guess, made by putting other elements into another crystal's structure, and relaxing or resizing it with learned potentials"}, "values": {"gap_slope_with_pressure_meV_per_GPa": null, "gap_slope_with_log_volume_eV": null, "least_direct_gap_slope_with_log_volume_eV": -1.47, "hydrostatic_bulk_modulus_GPa": 26.6}, "ground_state": {"method": "r²SCAN+rVV10", "program": "dft", "energy_above_hull_meV_per_atom": 0, "band_gap_eV": 2.7, "magnetic_order": "none"}, "notes_on_the_results": {"notes": ["With 2% less and more volume (steps of 0.02 in ln V), and the shape and atoms relaxed, the pressure changes by +0.55 and −0.51 GPa, which is a bulk modulus of 26.6 GPa. Each 1% of volume changes a by 0.42%, b by 0.37% and c by 0.35%, and the angles too.", "The r²SCAN+rVV10 gap changes by −27 meV when squeezed and by −8 meV when stretched. Those make no single slope, as the bottom of the conduction bands moves to another k-point when stretched. The squeezed side alone gives a dE/d ln V of 1.35 eV and the stretched side −0.42, and neither counts as a result.", "The least direct gap changes by +29 meV when squeezed and by −30 meV when stretched, so its dE/d ln V is −1.47 eV and its dE/dP is 55.4 meV per GPa."]}, "run_times": {"this_property": ["r²SCAN+rVV10 relaxation in a fixed cell, 9 runs (30 atoms, 60 k-points): from 45 s (3 steps) to 89 s (6 steps) on 16 vCPUs (AMD EPYC), summing to 10 min.", "r²SCAN+rVV10 single point with band energies, 3 runs (30 atoms, 18 k-points): from 19 s to 26 s (both of those: bands at 39 k-points) on 16 vCPUs (AMD EPYC), summing to 66 s.", "Together these used 3.0 vCPU-hours."]}}